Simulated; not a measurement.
{"formula": "SrPd4Ga8", "space_group": "I4/mmm", "property": "electric field gradients and quadrupole couplings", "method": {"name": "r²SCAN", "program": "our DFT code", "known_error": "In our tests on 74 crystals, 83 quadrupole couplings of various elements lay typically 10% from the measured ones, and within 25% four times in five, though small ones can be far off."}, "notes": ["The gradients are for atoms at rest. Vzz is the tensor's principal value of largest size. A coupling is the size of eQVzz/h, for the isotope's tabulated quadrupole moment Q (Stone, IAEA, INDC(NDS)-0833, 2021). A site's number counts its element's sites in the structure's order.", "The gradient at Pd is what is left of large parts that cancel. In our repeats of gradients over 0.3 × 10²¹ V/m² that passed our other checks, our DFT code's and VASP's sizes differed by over a quarter at 3 of 36 sites of Pd and 12 of 55 of Pt."], "caution": "Some of these results are doubtful; see the notes after them.", "values": {"sites": {"Sr": {"Vzz_1e21_V_per_m2": 3.22, "asymmetry": 0.0, "isotope": "87Sr", "quadrupole_coupling_size_MHz": 23.8, "highest_NQR_line_MHz": 3.96}, "Pd": {"Vzz_1e21_V_per_m2": -3.81, "asymmetry": 0.33, "isotope": "105Pd", "quadrupole_coupling_size_MHz": 60.8, "highest_NQR_line_MHz": 17.9}, "Ga1": {"Vzz_1e21_V_per_m2": 7.78, "asymmetry": 0.31, "Vzz_axis": "along c", "isotope": "69Ga", "quadrupole_coupling_size_MHz": 32.2, "highest_NQR_line_MHz": 16.3}, "Ga2": {"Vzz_1e21_V_per_m2": 5.54, "asymmetry": 0.71, "Vzz_axis": "at right angles to c", "isotope": "69Ga", "quadrupole_coupling_size_MHz": 22.9, "highest_NQR_line_MHz": 12.4}}}, "structure": {"cell": {"a": 8.871, "c": 5.52}, "sites": [["Sr", "2a", 0, 0, 0], ["Pd", "8f", 0.25, 0.25, 0.25], ["Ga", "8i", 0.353, 0, 0], ["Ga", "8j", 0.2755, 0.5, 0]], "relaxed_in": "r²SCAN", "starting_structure": "a calculated one from the Alexandria database"}, "ground_state": {"method": "r²SCAN", "program": "our DFT code", "energy_above_hull_meV_per_atom": 77, "magnetic_order": "none"}, "notes_on_the_results": {"notes": ["By Löwdin's projections, Ga1's p orbital along the axis of Vzz holds 0.57 electrons, and the two across it 0.75 each on average; Ga2's p orbital along the axis of Vzz holds 0.63 electrons, and the two across it 0.75 each on average. These counts move charge from anions to cations, so they compare only between sites with like neighbours, and to about 0.03 electron. In our tests an imbalance of under 0.2 electron followed the gradient poorly.", "At Sr and Pd, a coarser mesh of k-points may change the gradient by up to a quarter, or by 0.04 × 10²¹ V/m² where it is small."]}, "run_times": {"this_property": ["Our DFT code, r²SCAN single point with electric field gradients (13 atoms, 864 k-points): 16 s on 16 vCPUs (Intel Xeon).", "Our DFT code, r²SCAN single point with electric field gradients (13 atoms, 384 k-points): 17 s on 4 vCPUs (AMD EPYC).", "Our DFT code, r²SCAN single point (13 atoms, 384 k-points): 48 s on 4 vCPUs (Intel Xeon).", "Together these used 8.6 vCPU-minutes."]}}